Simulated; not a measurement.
{"formula": "Te2Se", "space_group": "P-3m1", "property": "optical response and colour of a metal", "method": {"name": "r²SCAN+rVV10", "program": "dft", "known_error": "In our tests on 21 metals, its reflectance near 633 nm missed the measured one by 4 percentage points in the median, but by 19 to 28 in copper, TiN and AuAl₂, and in an earlier test by 38 in VN."}, "notes": ["The spectrum is that of independent particles, without local fields or spin–orbit coupling. The free electrons' damping isn't calculated, but taken as 0.1 eV. The transitions between bands are smeared by 0.1 eV, and their lifetimes, which would smooth peaks and dips, are left out.", "A reflectance is a flat surface's at normal incidence, and the colour is that of its mirror reflection in daylight. They and ε are means over polarisations. The film is free-standing and has that mean ε, and the sunlight is AM1.5G. The sphere is far smaller than the wavelength, and a value for a range is a mean over photon energy.", "The lowest plasmon is taken as the first energy at which ε₁ rises through zero with an ε₂ under 2, or under 5 if that zero is sharp. The strongest peak of energy loss can lie far higher."], "values": {"unscreened_plasma_energy_of_free_electrons_eV": 4.3, "polarisation_of_plasmon_and_onset": "none, as they are those of the mean ε", "lowest_plasmon_eV": 5.87, "interband_onset_eV": null, "reflectance_percent": {"450 nm": 95, "550 nm": 95, "633 nm": 94, "650 nm": 94}, "permittivity_at_633_nm": {"ε1": -40, "ε2": 7.3}, "interband_ε2": {"0.5 eV": 553, "0.75 eV": 292, "1 eV": 94, "1.25 eV": 40, "1.5 eV": 19, "2 eV": 6.5, "3 eV": 1.5, "5 eV": 0.41}, "plasmonic_quality_−ε1/ε2_at_633_nm": 5.4, "colour_CIELAB": {"L*": 98, "a*": 0, "b*": 0, "C*": 0}, "sunlight_absorbed_by_an_opaque_piece_percent": 6, "daylight_through_a_10_nm_film_percent": 20, "width_of_hyperbolic_range_eV": 0.28, "absorption_of_a_small_sphere_in_water_um2_per_um3": {"400 to 700 nm": 2.5, "700 to 1350 nm": 0.54}, "mean_interband_ε2_from_800_to_2500_nm": 185}, "structure": {"cell": {"a": 4.173, "c": 5.632}, "sites": [["Te", "2d", "1/3", "2/3", 0.3346], ["Se", "1a", 0, 0, 0]], "relaxed_in": "r²SCAN+rVV10", "starting_structure": "a calculated one from the Alexandria database"}, "ground_state": {"method": "r²SCAN+rVV10", "program": "dft", "energy_above_hull_meV_per_atom": 83, "magnetic_order": "none"}, "notes_on_the_results": {"notes": ["The free electrons' plasma energy is 4.30 eV (4.3 across c and 4.4 along c). The mean ε₁ first rises through zero at 0.19 eV, but with an ε₂ of 333 that is too damped to count as a plasmon. The lowest zero that is sharp, or has little loss, is the plasmon at 5.87 eV. By axis, the lowest plasmons are: 5.67 eV (a zero at 0.19 eV is too damped) across c and 6.26 eV (a zero at 0.19 eV is too damped) along c.", "Up to 8 eV, the mean ε₂ of the transitions between bands has local peaks of 615 at 0.6 eV and 8.9 at 7.5 eV. It is already over 1 at 0.3 eV, the lowest energy that is looked at, so no onset is given. But it falls under 1 higher up. Counting only energies below 5 eV, it stays there longest from 3.42 eV, and that stretch ends at 6.90 eV. A clear window, in which it stays under 1 just above the plasmon, is looked for only where the plasmon lies under 5 eV.", "Between 0.5 and 5 eV, a small sphere of it in water absorbs with its most prominent peak at 4.99 eV, where its cross-section for each volume is 592 μm² per μm³ and ε is −3.5 + 0.33i for the polarisation that absorbs most. The sphere's plasmon needs ε₁ near −3.5 and a small ε₂.", "From 5.85 eV to 6.13 eV the crystal is hyperbolic: ε₁ is negative for one polarisation and positive for another, and in both larger in size than ε₂. The loss matters least at 6.02 eV, where ε is 0.97 + 0.52i across c and −0.66 + 0.34i along c. Its lower end is set by the positive ε₁, and just beyond it ε is 0.47 + 0.48i across c. Its upper end is set by the negative ε₁, and just beyond it ε is −0.34 + 0.36i along c.", "The remaining notes are on the crystal's structure and ground state.", "The crystal lies 83 meV per atom above another structure of this formula, one from our own calculations in space group C2, whose strongest bonds, judged by their lengths, form chains."]}, "run_times": {"this_property": ["r²SCAN+rVV10 single point with independent-particle optics (3 atoms, 864 k-points, 50 bands, k·p interpolation between the k-points): 40 s on 4 vCPUs (AMD EPYC)."]}}